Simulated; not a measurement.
{"film": "amorphous In–Ga–Zn oxide (In:Ga:Zn = 1:2:1)", "defect": "an added water molecule", "series": "Water molecules in amorphous In–Ga–Zn oxide (In:Ga:Zn = 1:2:1), from site to site", "method": "Plane-wave PAW DFT in our DFT code, at the one k-point (¼, ¼, ¼) and at the film's own fixed lattice. r²SCAN found the structures, with the middle of a smooth cutoff at 330 eV in the searches and then at 540 eV. HSE06, DD-PBE0 and HISS are single points at those structures, at 510 eV. DD-PBE0 has 1/ε∞ = 0.287 of exact exchange, by the film's calculated ε∞, and HISS is a double range-separated hybrid. An even number of electrons was relaxed without spin, and then tested for a lower magnetic state in r²SCAN, but not in the hybrids. \"HSE06, relaxed\" is no single point, but has each structure converged again in HSE06. At each charge DFT relaxed starting structures about the site. Where a first round of those gave a form of the wanted sort, with an even number of electrons, a learned potential proposed more. The lowest form of that sort was taken, which needn't be the lowest in the cell. Where hops were searched, it then settled, step by step, into any lower minimum that it reaches with its charge kept, either over less than 0.2 eV or, if that minimum is no hop away, by a way no higher than its lowest hop. The film wasn't annealed about it. Only the neutral molecule was searched, whole or split into two hydroxyls. For those, each H in turn was also tried on every O within 6 Å of the chosen one, so they needn't be neighbours. The first starts lay within about 3.5 Å of the chosen O, and were followed wherever they relaxed to. No dispersion correction was added, which would lower a molecule's energy in the film. Its turning and rattling are treated as harmonic vibrations, which is crude in a wide void. A formation energy counts from the free molecule at rest. The edges are from a 2×2×2 mesh through Γ. Electrons that spread over more than a quarter of the atoms are the band's, and give no value. Atoms' charges and spins, lengths and harmonic wavenumbers are r²SCAN's, the last with all but the defect's own atoms held. A free energy adds the ideal gases, those atoms' modes and an O₂'s spin states, less the chosen O's three modes for each O of the film that those atoms include or replace, and no other change in the film's vibrations or edges. To see whether the glass itself had relaxed, each of r²SCAN's forms was undone and relaxed, which can miss a gain. A form one hop away wasn't, and may include one. It's the end of a hop that was recorded, and others may end lower. In, Ga and Zn count as bonded to O, F or N within 2.65, 2.35 and 2.5 Å, and to Cl within 0.35 more. Two anions are bonded within 2.1 Å, or 2.3 with Cl. A metal's count of O leaves out an added O₂. Its bond to O is broken or made if it passes that length by 0.15 Å on both sides. Coordinates are in Å from the middle of the defect's anions, or from the O that has most of a lone hole, as are a form's distances to the chosen site and to other forms. The film's change leaves out any atom that is added or taken out, with its bonds.", "film's_making": "The film is modelled by 8 cubic, periodic and stoichiometric cells of 171 atoms, with no surface and no hydrogen of their own. A learned potential cooled each from a melt, at 10 K/ps from 1,900 to 700 K, at no pressure. r²SCAN relaxed the cells to zero pressure, though a cube keeps a shear stress of about 1 GPa, and aged them: it put a vacancy (neutral, and +2) or a proton at each O, or a hydride beside each metal atom, relaxed, undid that and relaxed again, and kept any form that was over 0.04 eV lower with no O–O or metal–metal bond. A wider search can still find lower ones. A sputtered or ALD film isn't made so, and its structure may differ.", "known_errors": "At 30 sites of ten such defects in three compositions, r²SCAN's search was repeated with up to twice the starts and other random shakes. Of their 55 forms, 51 kept their energy within 0.05 eV. The other four differed by 0.3 to 0.5 eV (20 to 35% of r²SCAN's mean gap), two each way, so a search can miss a lower form. In cells four times as large, relaxed again in r²SCAN at the lower cutoff and with no new search, 55 formation energies moved by 0.13 eV, and 39 levels by 0.12 (root mean squares; both about 9% of that gap). Those of charged added O, of two holes and of two trapped electrons moved by up to 0.5. At the same structures, 16 r²SCAN levels differed in VASP by 0.04 eV, and 47 formation energies by 0.08 (root mean squares; 3 and 6% of that gap).", "lab_check": "No energy or level of this defect in an amorphous film was compared with a measurement, so those and their trends with composition are unchecked. In crystals, the enthalpies of making Zn(OH)₂, GaOOH and In(OH)₃ from their metals' oxides and water vapour were compared with measured ones, at 298 K and with r²SCAN's harmonic modes. HSE06's were 20% off (0.14 eV for each H₂O; a root mean square), within our bar of 0.2 eV, DD-PBE0's 19%, HISS's 18% and r²SCAN's 6%. HSE06's changes between metals were off by 97% of the measured changes (0.2 eV), which misses our bar of 50%, mostly as it binds GaOOH's water too weakly. The other hybrids' were about as far off, and r²SCAN's by 25%.", "cell": {"atoms": "In18 Ga36 Zn18 O99", "side_Å": 12.97, "film's_density_g/cm³": 5.66}, "site": "cell 4, site 139, an O that was chosen beside its cell's widest void", "cell's_gap_eV": {"r²SCAN": 1.41, "HSE06": 2.56, "DD-PBE0": 3.64, "HISS": 3.5, "HSE06, relaxed": 2.61}, "charges": [{"charge": "0", "starting_structures": "181", "it_is": "two hydroxyls", "its_anions": [{"atom": "O", "its_metals_(and_how_many_O_each_has)": "Zn at 2.02 Å (4 O), Ga at 2.05 Å (5 O), Ga at 2.05 Å (5 O)", "Bader_charge_e": -1.3}, {"atom": "O", "its_metals_(and_how_many_O_each_has)": "Zn at 2.03 Å (5 O), In at 2.12 Å (5 O)", "Bader_charge_e": -1.25}], "hydrogen": [{"nearest_O_Å": 0.968, "next_O_Å": 2.47, "between_those_O_Å": 2.8, "nearest_O's_metals": "Zn at 2.03 Å (5 O), In at 2.12 Å (5 O)", "other_H_Å": 7.267, "Bader_charge_e": 0.58}, {"nearest_O_Å": 0.987, "next_O_Å": 1.84, "between_those_O_Å": 2.8, "nearest_O's_metals": "Zn at 2.02 Å (4 O), Ga at 2.05 Å (5 O), Ga at 2.05 Å (5 O)", "other_H_Å": 7.267, "Bader_charge_e": 0.62}], "from_the_chosen_site_Å": 3.27, "film's_change": {"furthest_move": "Ga by 1.17 Å", "move_over_0.5_Å": "1 Ga, 2 O, 2 Zn and 1 In", "bonds_broken": "3 In–O, 2 Ga–O and 2 Zn–O", "bonds_made": "2 In–O and 1 Ga–O"}, "atoms_within_3.5_Å_xyz": "Zn -0.29 -0.25 0.48; O 0.74 0.28 -0.95; O -1.64 0.86 1.37; O -2.02 -1.25 -0.19; O 0.16 -1.50 1.85; Ga 2.10 -0.81 -1.51; Zn -0.23 0.91 -2.57; O -1.46 2.11 -1.51; In -2.81 0.94 -0.46; O 2.81 -0.99 0.54; H 2.11 -0.42 2.14; Ga -1.66 -2.56 -1.44; O 1.47 2.49 1.82; In -0.64 2.41 2.38", "its_own_atoms'_wavenumbers_cm⁻¹": [3724, 3307, 1100, 1005, 934, 661, 483, 440, 394, 370, 325, 156], "formation_energy_eV": {"r²SCAN": -1.22, "HSE06": -0.96, "DD-PBE0": -1.02, "HISS": -1.16, "HSE06, relaxed": -1.01}, "to_add_for_a_free_energy_eV": {"against": "0.01 bar of H₂O"}, "lowest_form_of_the_other_sort": {"it_is": "a whole molecule", "its_anions": [{"atom": "O", "its_metals_(and_how_many_O_each_has)": "Zn at 2.11 Å (5 O)", "Bader_charge_e": -1.28}], "hydrogen": [{"nearest_O_Å": 0.974, "next_O_Å": 2.02, "between_those_O_Å": 2.97, "nearest_O's_metals": "Zn at 2.11 Å (5 O)", "other_H_Å": 1.616, "Bader_charge_e": 0.61}, {"nearest_O_Å": 1.034, "next_O_Å": 1.47, "between_those_O_Å": 2.5, "nearest_O's_metals": "Zn at 2.11 Å (5 O)", "other_H_Å": 1.616, "Bader_charge_e": 0.64}], "from_the_chosen_site_Å": 2.51, "film's_change": {"furthest_move": "Ga by 0.48 Å", "bonds_broken": "1 In–O and 2 Ga–O", "bonds_made": "1 In–O"}, "its_own_atoms'_wavenumbers_cm⁻¹": [3578, 2436, 1627, 1134, 720, 653, 358, 235, 149], "formation_energy_eV": {"r²SCAN": -0.81, "HSE06": -0.51, "DD-PBE0": -0.55, "HISS": -0.65, "HSE06, relaxed": -0.51}, "to_add_for_a_free_energy_eV": {"against": "0.01 bar of H₂O", "100 °C": 0.82}}}], "two_hydroxyls_over_the_whole_molecule_eV": {"r²SCAN": -0.41, "HSE06": -0.45, "DD-PBE0": -0.47, "HISS": -0.51, "HSE06, relaxed": -0.49}, "note_on_the_runs": "A run of rough relaxations has up to four, with the time of all and the steps of the longest.", "run_times": ["rough r²SCAN relaxations of a search, in our DFT code, 48 runs (171 to 174 atoms): 85 to 1,920 s each on 4 vCPUs (AMD EPYC, Intel Xeon).", "relaxations with a learned potential, and not DFT (174 atoms): 9 s on one shared H100.", "r²SCAN relaxation and single point, in our DFT code, 2 runs (174 atoms): 645 to 720 s each on 8 vCPUs (Intel Xeon).", "single points in HSE06, DD-PBE0, HISS, with the search for lower states, in our DFT code, 2 runs (174 atoms): 45 to 54 s each on one H100.", "HSE06 relaxation and single point, in our DFT code, 2 runs (174 atoms): 34 to 35 s each on one H100.", "r²SCAN force constants by finite differences, in our DFT code, 3 runs (171 to 174 atoms): 275 to 1,593 s each on 8 vCPUs (Intel Xeon).", "the molecule H₂O in each method, with its modes, in our DFT code (3 atoms): 421 s on 8 vCPUs (Intel Xeon).", "rough r²SCAN relaxations of a search, in our DFT code (171 atoms): 12 s on one H200.", "r²SCAN relaxation and single point, in our DFT code (171 atoms): 13 s on one H200.", "single points in HSE06, DD-PBE0, HISS, with the search for lower states, in our DFT code (171 atoms): 73 s on one H200.", "HSE06 relaxation and single point, in our DFT code (171 atoms): 22 s on one H200.", "single points in r²SCAN, HSE06, DD-PBE0, HISS, with the search for lower states, in our DFT code (171 atoms): 143 s on one H200.", "single points in HSE06, with the search for lower states, in our DFT code (171 atoms): 35 s on one H200."]}